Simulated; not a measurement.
{"formula": "Nb3CuAl3Si2", "space_group": "P-62m", "property": "optical response and colour of a metal", "method": {"name": "r²SCAN", "program": "dft", "known_error": "In our tests on 21 metals, its reflectance near 633 nm missed the measured one by 4 percentage points in the median, but by 19 to 28 in copper, TiN and AuAl₂, and in an earlier test by 38 in VN."}, "notes": ["The spectrum is that of independent particles, without local fields or spin–orbit coupling. The free electrons' damping isn't calculated, but taken as 0.1 eV. The transitions between bands are smeared by 0.1 eV, and their lifetimes, which would smooth peaks and dips, are left out.", "A reflectance is a flat surface's at normal incidence, and the colour is that of its mirror reflection in daylight. They and ε are means over polarisations. The film is free-standing and has that mean ε, and the sunlight is AM1.5G. The sphere is far smaller than the wavelength, and a value for a range is a mean over photon energy. The dip is the lowest clear local minimum from 390 to 750 nm, and its place is only rough.", "The lowest plasmon is taken as the first energy at which ε₁ rises through zero with an ε₂ under 2, or under 5 if that zero is sharp. The strongest peak of energy loss can lie far higher. Over 8 eV ε₁ often grazes zero, so the plasmon can be many eV wide, and another zero could have counted. Its energy hasn't been tested against measurement."], "values": {"unscreened_plasma_energy_of_free_electrons_eV": 3.13, "least_unscreened_plasma_energy_over_polarisations_eV": 2.81, "polarisation_of_plasmon_and_onset": "along c", "lowest_plasmon_eV": 19.13, "interband_onset_eV": null, "reflectance_percent": {"450 nm": 44, "550 nm": 46, "633 nm": 58, "650 nm": 57}, "permittivity_at_633_nm": {"ε1": 0.57, "ε2": 29}, "dip_in_reflectance": {"wavelength_nm": 520, "reflectance_percent": 39}, "interband_ε2": {"0.5 eV": 20, "0.75 eV": 26, "1 eV": 25, "1.25 eV": 27, "1.5 eV": 37, "2 eV": 27, "3 eV": 21, "5 eV": 13}, "colour_CIELAB": {"L*": 75, "a*": 11, "b*": 4, "C*": 12}, "sunlight_absorbed_by_an_opaque_piece_percent": 46, "daylight_through_a_10_nm_film_percent": 28, "width_of_hyperbolic_range_eV": 0.0, "absorption_of_a_small_sphere_in_water_um2_per_um3": {"400 to 700 nm": 11, "700 to 1350 nm": 3.4}, "mean_interband_ε2_from_800_to_2500_nm": 27}, "structure": {"cell": {"a": 6.611, "c": 3.52}, "sites": [["Nb", "3f", 0.4078, 0, 0], ["Cu", "1a", 0, 0, 0], ["Al", "3g", 0.7471, 0, 0.5], ["Si", "2d", "1/3", "2/3", 0.5]], "relaxed_in": "r²SCAN", "starting_structure": "a calculated one from the Alexandria database"}, "ground_state": {"method": "r²SCAN", "program": "dft", "energy_above_hull_meV_per_atom": 73, "magnetic_order": "none"}, "notes_on_the_results": {"notes": ["The free electrons' plasma energy is 3.13 eV (2.8 across c and 3.7 along c). The plasmon is given for light polarised along c, where the crystal conducts best. That polarisation's ε₁ first rises through zero at 0.54 eV, but with an ε₂ of 36 that is too damped to count as a plasmon. The lowest zero that is sharp, or has little loss, is the plasmon at 19.13 eV.", "Up to 8 eV, the mean ε₂ of the transitions between bands has local peaks of 37 at 1.5 eV and 22 at 3.1 eV. For light polarised along c, the ε₂ of the transitions between bands is already over 1 at 0.3 eV, the lowest energy that is looked at, so no onset is given. A clear window, in which it stays under 1 just above the plasmon, is looked for only where the plasmon lies under 5 eV.", "At 633 nm, by axis, ε is −1.4 + 33i across c and 4.5 + 21i along c. Depending on the polarisation, it reflects 62% across c and 51% along c, a contrast of 11 points.", "Between 0.5 and 5 eV, a small sphere of it in water absorbs with its most prominent peak at 2.28 eV, where its cross-section for each volume is 16 μm² per μm³ and ε is 1.1 + 13i for the polarisation that absorbs most. By 5 eV that cross-section has risen further, to 31. The sphere's plasmon needs ε₁ near −3.5 and a small ε₂.", "From 4.61 eV to 5.26 eV, ε₁ is negative for one polarisation and positive for another, and that is the widest of several such stretches. But to count as hyperbolic it has to be larger in size than ε₂ in both, and no such range is 0.05 eV wide. Within that stretch it comes nearest at 4.92 eV, where ε is 5.5 + 11i across c and −6.8 + 14i along c."]}, "run_times": {"this_property": ["r²SCAN single point with independent-particle optics (9 atoms, 588 k-points, 96 bands, k·p interpolation between the k-points): 65 s on 4 vCPUs (AMD EPYC)."]}}